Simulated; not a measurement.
{"material": "amorphous Fe₇₈B₁₄Hf₈", "nominal_atomic_percent": {"B": 14.0, "Fe": 78.0, "Hf": 8.0}, "how_its_cells_were_made": "The learned potential PET-OMat-S 1.0 cooled 4 melts of about 100 atoms (starting temperature 3100 to 4100 K) at 84 to 110 K/ps, with its pressure corrected to DFT's, to 45% of their starting temperature, and then to 300 K in a few ps. VASP, in r²SCAN at one k-point, with collinear spin from a ferromagnetic start, then relaxed each glass's atoms and volume at 0 K. So fast a quench leaves more disorder than a real glass has, and the composition may really crystallise or unmix.", "cell": "Number 4 of 4. One cell's values scatter about the glass's.", "atoms_in_the_cell": {"B": 14, "Fe": 78, "Hf": 8}, "structure": {"method": "A learned potential's quench, relaxed in r²SCAN by VASP.", "cubic_cell_side_angstrom": 10.549, "positions_angstrom": {"B": [[1.66, 7.3, 4.02], [6.55, 7.55, 7.86], [1.12, 9.0, 0.3], [5.31, 1.97, 5.87], [8.17, 7.38, 4.1], [3.86, 6.84, 0.57], [1.28, 2.04, 6.52], [2.46, 2.47, 2.91], [5.28, 6.14, 4.85], [7.29, 1.83, 3.03], [8.77, 6.01, 0.35], [8.43, 4.25, 4.84], [6.4, 9.51, 5.7], [3.21, 7.89, 3.44]], "Fe": [[8.99, 4.0, 9.51], [7.82, 4.41, 1.31], [3.24, 5.98, 4.61], [10.38, 1.86, 9.93], [4.09, 2.46, 1.51], [3.41, 2.14, 6.44], [2.34, 9.5, 4.29], [7.0, 5.27, 9.84], [10.42, 7.94, 4.62], [8.74, 3.15, 3.18], [0.03, 0.54, 7.97], [3.67, 5.64, 9.25], [2.0, 2.05, 8.56], [7.35, 6.97, 1.6], [8.58, 0.4, 2.98], [4.47, 9.87, 2.94], [9.14, 8.61, 2.75], [0.12, 10.28, 3.76], [5.5, 8.64, 0.85], [4.23, 1.84, 3.91], [6.12, 0.64, 1.74], [1.58, 6.52, 8.25], [7.72, 7.83, 9.82], [0.26, 5.47, 0.73], [10.41, 2.88, 7.69], [8.34, 3.64, 6.94], [0.92, 5.84, 5.34], [6.83, 7.46, 5.74], [5.52, 7.05, 9.51], [1.74, 7.04, 10.52], [6.87, 2.84, 4.88], [2.27, 0.43, 2.29], [10.04, 3.33, 1.17], [9.88, 6.56, 9.22], [10.45, 0.08, 1.33], [9.81, 7.94, 0.61], [0.72, 8.84, 8.63], [7.91, 6.08, 7.78], [4.81, 6.38, 7.01], [5.27, 8.99, 7.33], [2.36, 6.38, 2.25], [6.83, 0.85, 6.69], [3.86, 4.36, 2.95], [4.78, 8.18, 4.85], [8.22, 1.69, 0.79], [6.69, 8.81, 3.27], [7.86, 9.55, 1.09], [10.19, 7.52, 6.96], [4.06, 0.37, 0.4], [3.11, 8.7, 1.39], [4.89, 6.96, 2.65], [6.16, 2.68, 10.47], [9.34, 10.12, 9.84], [10.47, 3.72, 5.23], [4.33, 10.5, 5.67], [6.61, 10.41, 9.83], [8.16, 1.59, 8.62], [1.87, 1.17, 4.77], [0.3, 9.76, 6.1], [0.37, 2.07, 3.08], [3.78, 3.12, 9.71], [6.34, 0.54, 4.31], [8.42, 9.38, 4.97], [6.91, 5.53, 3.55], [2.77, 4.72, 0.69], [1.8, 2.32, 0.78], [0.96, 8.41, 2.33], [5.24, 5.09, 0.96], [1.26, 4.3, 2.79], [2.34, 10.53, 7.24], [10.29, 5.12, 7.42], [4.7, 4.03, 5.25], [6.74, 5.06, 5.86], [1.76, 0.17, 9.96], [2.27, 3.51, 4.72], [8.96, 6.07, 5.55], [6.1, 3.26, 2.53], [1.12, 4.21, 9.5]], "Hf": [[9.68, 5.83, 2.96], [2.47, 7.97, 6.34], [5.72, 3.75, 7.82], [2.53, 4.41, 7.13], [3.44, 8.6, 9.26], [4.73, 0.9, 8.33], [8.25, 9.34, 7.58], [9.28, 1.38, 5.55]]}}, "density": {"method": "The volume that VASP's r²SCAN gave after the learned potential's quench.", "known_error": "Against 31 measured amorphous metals it was 3% high on average, and its root-mean-square error in a change was 9%.", "g_per_cm3": 8.4}}